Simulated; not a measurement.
{"formula": "BaCuO2", "space_group": "P4/mmm", "property": "magnetic ground state among collinear orders", "method": {"name": "r²SCAN", "program": "dft", "known_error": "On oxides and halides that come out as metals without a U in our tests, it told rightly whether a magnet has a net moment or is an antiferromagnet in 25 of 44, and gave moments to 32 of 38 that have no magnetic order."}, "notes": ["The moments are spins alone, and a site's is that within a sphere whose radius is about 0.4 of its atom's shortest bond.", "Without a U, r²SCAN can turn an insulating oxide or halide with moments into a metal.", "r²SCAN can give a metal moments that are too large, or that the real one lacks, and can choose the wrong order."], "caution": "Some of these results are doubtful; see the notes after them.", "values": {"magnetic_order": "antiferromagnetic", "kind_of_order_is_decided_in_this_method": true, "net_moment_μB_per_formula_unit": 0.0, "site_moments_μB": {"Cu": [0.44, -0.44]}, "list_of_orders": [{"order": "the ground state's order (spins opposed in all of the Cu–Cu pairs at 3.83 Å and all at 3.97 Å)", "energy_meV_per_magnetic_atom": -12.8}, {"order": "spins opposed in none of the Cu–Cu pairs at 3.83 Å and all at 3.97 Å", "energy_meV_per_magnetic_atom": -12.4}, {"order": "parallel spins (0.1 μB on Cu)", "energy_meV_per_magnetic_atom": 0}]}, "structure": {"cell": {"a": 3.967, "c": 3.83}, "sites": [["Ba", "1a", 0, 0, 0], ["Cu", "1d", 0.5, 0.5, 0.5], ["O", "2e", 0, 0.5, 0.5]], "relaxed_in": "r²SCAN", "starting_structure": "a calculated one from the Alexandria database"}, "ground_state": {"method": "r²SCAN", "program": "dft", "energy_above_hull_meV_per_atom": 66}, "notes_on_the_results": {"notes": ["By their coarse meshes of k-points, the list's energies can be several meV off.", "The crystal lies 66 meV per atom above another structure of this formula, one from the Materials Project in space group Cmcm.", "Spins are opposed in all of the Cu–Cu pairs at 3.83 Å and in all at 3.97 Å. The spins form alternating (111) layers, 2.3 Å apart. The pairs that O bridges at over 140° are Cu–O–Cu at 3.97 Å (180°), all opposed.", "This is the lowest state found from seven collinear starts. The list's distances and energies, per Cu, are from rougher runs with fewer k-points, on the structure relaxed from parallel spins. With the full k-points, and relaxed only where that promised a gain, this state lies 19.6 meV per Cu below the state without moments."]}}